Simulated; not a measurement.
{"formula": "Ba3Ni2Sb4", "space_group": "C2/m", "property": "Bader charges", "method": {"name": "r²SCAN+rVV10, with Bader's analysis of the density", "program": "our DFT code", "known_error": "In our tests on over 100 crystals, our DFT code's and VASP's mean charges of an element differed by 0.01 e in the median, and by about 0.3 e at most, in perchlorates, where our DFT code's match a calculation with all the electrons."}, "notes": ["Sites are numbered by element in the order of the structure's list, and are given only where an element's atoms differ by 0.05 e or more.", "A Bader charge is not an oxidation state: in a salt it's usually smaller, and in an alloy it also counts how the atoms share the space.", "Our own script averages the atoms' charges, and gives any maximum of the density on a bond between two like atoms of a non-metal or metalloid to those atoms.", "Electrons between the atoms, as in an electride, count as an atom's unless the density has a maximum there.", "The values leave out spin–orbit coupling."], "structure": {"cell": {"a": 17.739, "b": 4.534, "c": 7.761, "beta": 114.23}, "sites": [["Ba", "2a", 0, 0, 0], ["Ba", "4i", 0.1468, 0, 0.5945], ["Ni", "4i", 0.3355, 0, 0.0438], ["Sb", "4i", 0.207, 0, 0.1161], ["Sb", "4i", 0.48, 0, 0.3039]], "relaxed_in": "r²SCAN+rVV10", "starting_structure": "a calculated one from the Alexandria database"}, "values": {"mean_charges_e": {"Ba": 1.26, "Ni": -0.3, "Sb": -0.79}, "charges_of_unlike_sites_e": {"Sb1": -0.67, "Sb2": -0.92}, "mean_basin_volumes_Å3": {"Ba": 30.1, "Ni": 18.2, "Sb": 39.5}}, "ground_state": {"method": "r²SCAN+rVV10", "program": "our DFT code", "energy_above_hull_meV_per_atom": 114, "magnetic_order": "none"}, "run_times": {"this_property": ["Our DFT code, r²SCAN+rVV10 single point with Bader charges (9 atoms, 405 k-points): 25 s on 16 vCPUs (Intel Xeon)."]}}